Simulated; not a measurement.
{"property": "energy of a planar fault", "host": "CdS", "host_structure": "wurtzite", "fault": "inversion domain boundary of the type IDB* on (1 0 -1 0)", "series": ["The inversion domain boundary of the type IDB* on (1 0 -1 0) in wurtzite crystals", "Planar faults in wurtzite CdS"], "definition": "The energy is the excess over the perfect crystal, for each unit of the fault's area. The two elements change places across the boundary, and one side is shifted by c/2, so that as built no like atoms bond.", "method": "r²SCAN, with plane waves and PAW, in a periodic cell of 64 atoms with no vacuum, and two boundaries in its 58 Å. The learned potential PET-MAD relaxed 4 shaken starts, and 4 in cells doubled in the plane. r²SCAN relaxed the ideal structure, the potential's lowest and a shake of the best, with the atoms and the cell's third vector free. No atom was added or removed. The plane waves faded out smoothly about a cutoff of 390 eV, with Gaussian smearing of 0.01 eV, and energies are taken to zero width. It was relaxed on 7×4×1 k-points, and its energy is on 11×7×1. The DFT code's search for lower electronic states ran on each final structure, and included magnetic ones. HSE06, PBEsol and LDA repeated it as single points on r²SCAN's structures, at 300, 300 and 300 eV. The structures were scaled by 0.991 for PBEsol and 0.979 for LDA, which brings the pure host to that functional's own volume. HSE06 took the coarser mesh, and its energies add r²SCAN's change from that to the finer one. TASK gave band edges alone. There is no spin–orbit coupling, and no vibration or temperature. Neighbours are listed out to 3.10 Å, or to 1.22 times the nearest one's distance if that is more.", "known_errors": "Boundaries of this sort haven't been checked against measurements. Cells half as long again moved 14 faults' energies by 1.2 mJ/m² (0.5%) on average, and at most by 9 (2.5%). A search with about three times the starts changed none of 19 boundaries drawn at random.", "fault_energy_mJ_per_m2": {"r2SCAN": 104, "HSE06": 94.3, "PBEsol": 104, "LDA": 123}, "agreement": "The methods agree on the sign. They span 28.7, or 27% of their mean size.", "band_edges": {"about": "These are one-electron levels of the repeated cell, with no exciton. Each shift is from the perfect crystal's edge, aligned by the atoms' potentials midway between faults, and a narrowing over the gap means that the bands overlap. r²SCAN looked for the edges at the crystal's valleys and along lines of the plane's zone, and the other functionals took its best k-points, which are in the cell's first two reciprocal vectors. A share is a level's within 4 Å of a fault's middle, where 25% of the atoms lie. A level that the fault binds weakly or repels depends on the faults' spacing. A shift away from the gap comes from the repetition, and a lone fault has none. Against 12 measured falls of an exciton's energy at stacking faults, HSE06's narrowing had a median error of 23% (0.03 eV). It was within 15% for six of seven faults in 4H-SiC and 78% too large for the (4,1) fault, and 31 to 52% too small in GaN, ZnO and GaAs. Other boundaries' levels weren't checked. Cells half as long again moved five narrowings by 0.02 eV (14%) on average, and more than doubled 3C-SiC's, which is polar.", "HSE06": {"perfect_gap_eV": 2.193, "narrowing_eV": -0.01, "last_filled_level": {"shift_eV": 0.008, "share_near_a_fault": 0.29, "k_in_the_plane": [0.0, 0.0]}, "first_empty_level": {"shift_eV": 0.018, "share_near_a_fault": 0.23, "k_in_the_plane": [0.0, 0.0]}}, "r2SCAN": {"perfect_gap_eV": 1.64, "narrowing_eV": -0.009, "last_filled_level": {"shift_eV": 0.008, "share_near_a_fault": 0.3, "k_in_the_plane": [0.0, 0.0]}, "first_empty_level": {"shift_eV": 0.017, "share_near_a_fault": 0.23, "k_in_the_plane": [0.0, 0.0]}}, "TASK": {"perfect_gap_eV": 2.77, "narrowing_eV": -0.01, "last_filled_level": {"shift_eV": 0.012, "share_near_a_fault": 0.41, "k_in_the_plane": [0.0, 0.0]}, "first_empty_level": {"shift_eV": 0.022, "share_near_a_fault": 0.21, "k_in_the_plane": [0.0, 0.0]}}, "agreement_on_the_narrowing": "Every method is within 0.01 of zero."}, "at_the_fault_r2SCAN": {"energy_for_each_cell_of_the_plane_meV": 183.1, "area_of_that_cell_ang2": 28.17, "on_the_coarser_mesh_mJ_per_m2": 104, "expansion_along_the_normal_ang": 0.099, "nearest_inequivalent_atoms": [{"element": "Cd", "height_ang": -4.87, "neighbours_ang": "2 S at 2.542, 2 S at 2.548", "bader_charge_e": 0.95}, {"element": "S", "height_ang": -4.84, "neighbours_ang": "3 Cd at 2.545, 1 Cd at 2.552", "bader_charge_e": -0.95}, {"element": "S", "height_ang": -2.47, "neighbours_ang": "2 Cd at 2.525, 2 Cd at 2.549", "bader_charge_e": -0.94}, {"element": "Cd", "height_ang": -2.43, "neighbours_ang": "2 S at 2.526, 2 S at 2.551", "bader_charge_e": 0.95}, {"element": "Cd", "height_ang": -1.32, "neighbours_ang": "2 S at 2.525, 1 S at 2.565, 1 S at 2.582", "bader_charge_e": 0.95}, {"element": "S", "height_ang": -1.24, "neighbours_ang": "2 Cd at 2.526, 1 Cd at 2.565, 1 Cd at 2.582", "bader_charge_e": -0.96}]}, "starts_on_the_coarser_mesh_r2SCAN": [{"start": "the ideal structure", "atoms": 64, "energy_mJ_per_m2": 104, "sideways_move_from_the_ideal_ang": 0.19, "ended": "as the one given"}, {"start": "the potential's lowest", "atoms": 64, "energy_mJ_per_m2": 104, "sideways_move_from_the_ideal_ang": 0.19}, {"start": "a shake of the best", "atoms": 64, "energy_mJ_per_m2": 104, "sideways_move_from_the_ideal_ang": 0.19}], "perfect_crystal_r2SCAN": {"space_group": "P6_3mc (186)", "unstrained_cell_to_which_the_indices_refer": {"a_ang": 4.164, "b_ang": 4.164, "c_ang": 6.765, "alpha": 90.0, "beta": 90.0, "gamma": 120.0}, "bulk_modulus_at_fixed_shape_and_sites_GPa": 60, "unstrained_gap_eV": 1.64, "atoms": [{"element": "Cd", "neighbours_ang": "3 S at 2.544, 1 S at 2.550", "bader_charge_e": 0.95}, {"element": "S", "neighbours_ang": "3 Cd at 2.544, 1 Cd at 2.550", "bader_charge_e": -0.95}]}, "structure_r2SCAN": {"space_group": "Pbam (55)", "cell_ang": [[4.164, 0.0, 0.0], [0.0, 6.765, 0.0], [0.0, 0.0, 57.895]], "atoms_ang": ["Cd 0.000 -0.095 1.106", "S 0.000 4.120 1.100", "Cd 2.082 3.287 2.302", "S 2.082 0.737 2.308", "Cd 2.082 -0.094 4.713", "S 2.082 4.120 4.705", "Cd 0.000 3.287 5.905", "S 0.000 0.737 5.917", "Cd 0.000 -0.092 8.325", "S 0.000 4.122 8.308", "Cd 2.082 3.281 9.500", "S 2.082 0.735 9.530", "Cd 2.082 -0.083 11.948", "S 2.082 4.133 11.902", "Cd 0.000 3.293 13.057", "S 0.000 0.712 13.136", "S 0.000 3.503 15.613", "Cd 0.000 0.922 15.692", "S 2.082 0.082 16.847", "Cd 2.082 4.297 16.802", "S 2.082 3.480 19.219", "Cd 2.082 0.934 19.249", "S 0.000 0.093 20.441", "Cd 0.000 4.307 20.425", "S 0.000 3.478 22.832", "Cd 0.000 0.928 22.844", "S 2.082 0.094 24.044", "Cd 2.082 4.309 24.036", "S 2.082 3.478 26.441", "Cd 2.082 0.927 26.448", "S 0.000 0.095 27.649", "Cd 0.000 4.310 27.643", "S 0.000 3.477 30.048", "Cd 0.000 0.927 30.053", "S 2.082 0.095 31.256", "Cd 2.082 4.310 31.249", "S 2.082 3.477 33.653", "Cd 2.082 0.926 33.661", "S 0.000 0.096 34.865", "Cd 0.000 4.311 34.853", "S 0.000 3.476 37.256", "Cd 0.000 0.924 37.272", "S 2.082 0.097 38.478", "Cd 2.082 4.316 38.448", "S 2.082 3.464 40.849", "Cd 2.082 0.915 40.895", "S 0.000 0.120 42.084", "Cd 0.000 4.304 42.004", "Cd 0.000 -0.089 44.640", "S 0.000 4.095 44.561", "Cd 2.082 3.300 45.749", "S 2.082 0.750 45.795", "Cd 2.082 -0.101 48.196", "S 2.082 4.117 48.167", "Cd 0.000 3.290 49.372", "S 0.000 0.739 49.389", "Cd 0.000 -0.096 51.792", "S 0.000 4.119 51.780", "Cd 2.082 3.288 52.983", "S 2.082 0.738 52.991", "Cd 2.082 -0.095 55.395", "S 2.082 4.120 55.388", "Cd 0.000 3.288 56.591", "S 0.000 0.737 56.597"]}, "run_times": ["r²SCAN relaxation of the perfect crystal, in the DFT code (4 atoms): 13 s on 8 vCPUs (AMD EPYC).", "a search of a boundary's structures on the learned potential PET-MAD (64 atoms): 41 s on 16 vCPUs (AMD EPYC).", "r²SCAN relaxation of a fault, with single points of it and of the perfect crystal, in the DFT code (64 atoms): 1,044 s on 16 vCPUs (AMD EPYC).", "HSE06 single points on r²SCAN's structures, in the DFT code (64 atoms): 1,794 s on 16 vCPUs (AMD EPYC).", "PBEsol search for the perfect crystal's volume, in the DFT code (4 atoms): 5 s on 8 vCPUs (AMD EPYC).", "PBEsol single points on r²SCAN's structures, in the DFT code (64 atoms): 162 s on 16 vCPUs (Intel Xeon).", "LDA search for the perfect crystal's volume, in the DFT code (4 atoms): 4 s on 8 vCPUs (AMD EPYC).", "LDA single points on r²SCAN's structures, in the DFT code (64 atoms): 163 s on 16 vCPUs (Intel Xeon 6975P-C).", "TASK single points on r²SCAN's structures, in the DFT code (64 atoms): 711 s on 16 vCPUs (Intel Xeon)."]}